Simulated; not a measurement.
{"formula": "LiBeH3", "space_group": "P-1", "property": "effective masses", "method": {"name": "r²SCAN without spin–orbit coupling or phonons, as the bare bands' conductivity masses, averaged over each edge's carriers at 300 K", "program": "The DFT code and BoltzTraP2 26.3.1", "known_error": "In our tests against HSE06 with spin–orbit coupling, r²SCAN's mean masses were 8% off for the electrons of 12 semiconductors and 13% off for the holes of nine, which were mostly too light."}, "notes": ["A carrier's mass is the harmonic mean over directions.", "The distance to the next band is the least at one k-point, among the states within 0.1 eV of the edge.", "Coordinates of k are in the reciprocal axes of the conventional cell.", "The remaining notes are on the crystal's structure and ground state.", "The gap in r²SCAN is typically 20 to 30% too narrow, by our tests."], "values": {"electron_mass_mₑ": 0.88, "electron_masses_by_direction_mₑ": {"at 5° from a": 0.41, "at 6° from the normal to the ac plane": 1.3, "at 9° from c": 5.9}, "electron_density_of_states_mass_mₑ": 2.1, "effective_density_of_conduction_states_at_300_K_per_cm3": 7.6e+19, "conduction_bottom_at": "zone-boundary point k = (0.5, 0, −0.5)", "distance_to_the_next_conduction_band_eV": 0.31, "hole_mass_mₑ": 1.8, "hole_masses_by_direction_mₑ": {"at 14° from [111]": 0.82, "at 19° from [1−11]": 2.7, "at 22° from [10−1]": 9.9}, "hole_density_of_states_mass_mₑ": 5.3, "effective_density_of_valence_states_at_300_K_per_cm3": 3.1e+20, "valence_top_at": "near k = (0.19, 0.06, 0.1)", "distance_to_the_next_valence_band_eV": 0.12}, "structure": {"cell": {"a": 6.037, "b": 6.163, "c": 6.802, "alpha": 103.87, "beta": 97.1, "gamma": 90.35}, "sites": [["Li", "2i", 0.0116, 0.2516, 0.0056], ["Li", "2i", 0.2418, 0.9318, 0.6874], ["Li", "2i", 0.2538, 0.4254, 0.7023], ["Be", "2i", 0.2253, 0.1166, 0.317], ["Be", "2i", 0.2285, 0.548, 0.3249], ["Be", "2i", 0.4361, 0.7814, 0.125], ["H", "2i", 0.0262, 0.0363, 0.186], ["H", "2i", 0.0284, 0.5639, 0.1964], ["H", "2i", 0.2043, 0.1345, 0.5213], ["H", "2i", 0.2237, 0.6337, 0.5355], ["H", "2i", 0.2928, 0.7292, 0.9373], ["H", "2i", 0.2894, 0.3202, 0.2708], ["H", "2i", 0.33, 0.2231, 0.8889], ["H", "2i", 0.4223, 0.6343, 0.2608], ["H", "2i", 0.4227, 0.0018, 0.2569]], "relaxed_in": "r²SCAN", "starting_structure": "a calculated one from the Alexandria database"}, "ground_state": {"method": "r²SCAN", "program": "dft", "energy_above_hull_meV_per_atom": 1, "magnetic_order": "none"}, "run_times": {"this_property": ["r²SCAN single point with band energies, 5 runs (30 atoms, 36 k-points): from 6 s (bands at 122 k-points) to 12 s (bands at 320 k-points) on 16 vCPUs (AMD EPYC), summing to 44 s.", "r²SCAN single point with band energies (30 atoms, 36 k-points, bands at 1 k-point): 12 s on 4 vCPUs (AMD EPYC).", "BoltzTraP2, band interpolation and Boltzmann transport (30 atoms, 5 bands, 626 irreducible k-points): 10 s on 4 vCPUs (Intel Xeon).", "Together these used 13 vCPU-minutes."]}}